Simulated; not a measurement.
{"formula": "CoSiF6", "space_group": "R-3", "property": "infrared spectrum", "method": {"name": "r²SCAN+U (U = 2.3 eV on Co), from the harmonic vibrations at Γ and the Born charges, with those charges from Berry phases, and with the electronic permittivity in HSE06", "program": "dft", "known_error": "In our tests of r²SCAN on 200 measured infrared and Raman lines of 41 crystals, half of the frequencies were within 1.6% and nine in ten within 7%, soft ones worst, but no intensity was compared with a measurement; none of those tests was on a magnet."}, "notes": ["In our tests HSE06's electronic permittivity was 5% below the measured one in MnO, and 7 to 25% below PBEsol+U's in four oxides.", "By symmetry, the optical modes are 3Ag + 3Eg, seen in Raman spectra alone; and 4Au + 4Eu, seen in infrared spectra alone.", "Only a few kinds of bond are examined in naming a mode's motion, so it may also stretch others.", "The lines are at their harmonic, transverse frequencies. Stability away from Γ wasn't calculated. Intensities are areas, averaged over directions and for a mole of the formula as it's written. A relative one has the largest as 100, and is null where symmetry forbids the line. Brackets give the direction of the field that is absorbed. Only the main shares of the kinetic energy are given.", "The remaining notes are on the crystal's structure and ground state.", "In our tests on five chlorides and bromides, the gap in r²SCAN with a U was up to 1.5 eV too narrow. We have tested no fluoride, whose gap may be several eV too narrow.", "r²SCAN+U can choose the wrong magnetic order, or give one to a crystal that really has none."], "caution": "The crystal's structure or ground state is in some doubt; see the notes after the results.", "values": {"infrared_active_lines": 8, "strongest_line_cm-1": 701, "its_intensity_km_per_mol": 1369, "total_intensity_km_per_mol": 2886, "highest_polar_longitudinal_frequency_cm-1": 852, "lines": [{"frequency_cm-1": 136, "symmetry": "Eg", "relative_intensity": null, "raman_active": true, "kinetic_energy": "F 100%", "motion": "turns SiF₆ groups"}, {"frequency_cm-1": 195, "symmetry": "Au (∥ c)", "relative_intensity": 11, "raman_active": false, "kinetic_energy": "Co 56%, F 43%"}, {"frequency_cm-1": 206, "symmetry": "Ag", "relative_intensity": null, "raman_active": true, "kinetic_energy": "F 100%", "motion": "turns SiF₆ groups"}, {"frequency_cm-1": 224, "symmetry": "Eu (⊥ c)", "relative_intensity": 13, "raman_active": false, "kinetic_energy": "F 59%, Co 40%"}, {"frequency_cm-1": 279, "symmetry": "Eu (⊥ c)", "relative_intensity": 10, "raman_active": false, "kinetic_energy": "F 72%, Co 25%", "motion": "bends SiF₆ groups"}, {"frequency_cm-1": 325, "symmetry": "Au (∥ c)", "relative_intensity": 6, "raman_active": false, "kinetic_energy": "F 91%", "motion": "bends SiF₆ groups"}, {"frequency_cm-1": 394, "symmetry": "Ag", "relative_intensity": null, "raman_active": true, "kinetic_energy": "F 100%", "motion": "bends SiF₆ groups"}, {"frequency_cm-1": 409, "symmetry": "Eg", "relative_intensity": null, "raman_active": true, "kinetic_energy": "F 100%", "motion": "bends SiF₆ groups"}, {"frequency_cm-1": 478, "symmetry": "Eg", "relative_intensity": null, "raman_active": true, "kinetic_energy": "F 100%", "motion": "stretches Si–F antisymmetrically"}, {"frequency_cm-1": 481, "symmetry": "Au (∥ c)", "relative_intensity": 2, "raman_active": false, "kinetic_energy": "F 65%, Si 29%", "motion": "bends SiF₆ groups"}, {"frequency_cm-1": 502, "symmetry": "Eu (⊥ c)", "relative_intensity": 14, "raman_active": false, "kinetic_energy": "F 64%, Si 30%", "motion": "bends SiF₆ groups"}, {"frequency_cm-1": 701, "symmetry": "Eu (⊥ c)", "relative_intensity": 100, "raman_active": false, "kinetic_energy": "Si 51%, F 49%", "motion": "stretches Si–F antisymmetrically"}, {"frequency_cm-1": 704, "symmetry": "Au (∥ c)", "relative_intensity": 55, "raman_active": false, "kinetic_energy": "Si 55%, F 44%", "motion": "stretches Si–F antisymmetrically"}, {"frequency_cm-1": 705, "symmetry": "Ag", "relative_intensity": null, "raman_active": true, "kinetic_energy": "F 100%", "motion": "stretches Si–F symmetrically"}]}, "structure": {"cell": {"a": 4.904, "c": 12.834}, "sites": [["Co", "3a", 0, 0, 0], ["Si", "3b", 0, 0, 0.5], ["F", "18f", 0.0376, 0.4009, 0.2427]], "relaxed_in": "r²SCAN+U (U = 2.3 eV on Co)", "starting_structure": "a calculated one from the Alexandria database"}, "ground_state": {"method": "r²SCAN+U", "program": "dft", "energy_above_hull_meV_per_atom": 0, "magnetic_order": "antiferromagnetic", "kind_of_order_is_decided_in_this_method": false}, "notes_on_the_results": {"notes": ["The Born charges, as means over directions and each element's atoms, are 2.29 for Co, 3.76 for Si and −1.01 for F. A line's dipole needn't follow from the mean Born charges, since their principal values run from −1.66 to −0.66 for F.", "The remaining notes are on the crystal's structure and ground state.", "The magnetic order is undecided, since the lowest states are too close to rank with confidence."]}, "run_times": {"this_property": ["r²SCAN+U finite-difference Γ-point phonons with their ground state (16 atoms, 50 k-points, spin-polarised): 92 s on 16 vCPUs (AMD EPYC).", "r²SCAN+U single point with Berry-phase polarisation (16 atoms, 5×5×5 k-mesh, spin-polarised): 17 s on 4 vCPUs (AMD EPYC).", "r²SCAN+U single point with Berry-phase polarisation, 8 runs (16 atoms, 5×5×5 k-mesh, spin-polarised): 19 to 28 s each on 16 vCPUs (AMD EPYC), summing to 2.9 min.", "HSE06 single point (16 atoms, 16 k-points, spin-polarised): 36 s on 16 vCPUs (AMD EPYC).", "HSE06 DFPT permittivity and Born charges with their ground state (16 atoms, 16 k-points, further k-points of its own for the field's response, spin-polarised): 57 s on 16 vCPUs (AMD EPYC).", "Together these used 97 vCPU-minutes."]}}